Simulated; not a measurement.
{"stack_from_the_bottom_up": "TiAl(101) | about 3 O atoms per nm² | TiAl(101)", "subject": "The electrical resistance and the adhesion of a join that holds foreign atoms, such as an etch, a precursor or the air leaves, as at the floor of a via in a chip's wiring.", "series": ["Conductors on both sides of about 3 O atoms per nm² (what changes is the conductor)", "O between two crystals of TiAl(101) (what changes is its amount)"], "method": {"structure": "Plane-wave PAW r²SCAN in our DFT code, at 0 K, with a smooth cutoff centred on 540 eV and no spin–orbit coupling. The slab has 102 atoms and 69 Å², with vacuum beyond it and a dipole correction. Its crystals share one plane lattice, at which each bulk was relaxed along the normal. Each lead's outer planes keep that bulk's spacing, and the upper ones move as one block. The rest was relaxed with 12 k-points in the plane and 0.2 eV of Gaussian smearing, with spin. The candidate forms were ranked without spin, and only the lowest few were tried with it.", "search": "The learned potentials PET-MAD-XS and PET-MAD proposed forms, in 720 relaxations and short anneals. Those varied each crystal's translation and twin, the foreign atoms' places, those of a compound's unlike atoms, and the number of each lead's atoms at its face (by whole formula units), which come from or go to its bulk. 4 of 4 independent searches ended within 0.01 J/m² of PET-MAD's lowest. r²SCAN relaxed 13 forms, and the lowest that kept both leads' crystals whole is given, whose start PET-MAD had put 0.03 J/m² over its own. The faces, their orientation and the repeat were chosen, and the foreign atoms were kept at the join and from forming a gas's molecules, so their loss wasn't tried.", "resistance": "Landauer transmission at zero bias between two semi-infinite perfect crystals, from plane-wave PAW DFT in our DFT code, in r²SCAN, PBEsol and LAK (the meta-GGA of Lebeda, Aschebrock and Kümmel), all on one structure. The junction's potential comes from a slab of 182 atoms, with about 15 Å or more of each crystal, k-points that span 38 Å or more, a Gaussian smearing of 0.1 eV and no search for lower electronic states. Each crystal's potential comes from a bulk run of its own. The plane waves fade out smoothly around 540 eV in r²SCAN, 510 eV in PBEsol and 570 eV in LAK. The conductance per area, G, is averaged over the electrons' energies at 300 K, with the atoms at rest, and is summed over 72 inequivalent k-points in r²SCAN, on a fixed mesh of 14×10. With G₁ and G₂ the perfect crystals' ballistic conductances, the specific resistance is 1/G − (1/G₁ + 1/G₂)/2, a formula that takes the arriving electrons' directions to be randomised. 1 fΩ m² is 10⁻¹⁵ Ω m².", "adhesion": "The work of separation is the least that was found for a cut at the join, with the foreign atoms free to take any place on either face, so a fast crack may need more. The leads' atoms only relax after each such move, though that can rebuild a face. None comes from or goes to the bulk on parting, so the faces keep any vacancies of the join. The potentials relaxed 812 partings, and r²SCAN their best 6. Those came from two independent searches, whose works differed by 0.06 J/m² (2.0%). They tried other places for the foreign atoms only in cuts that ran among them or within about a plane of the nearest, though then from any depth, and only relaxed the other cuts. Each half keeps the stack's plane lattice, and was shaken and relaxed by r²SCAN, with no other search for reconstructions. The energies are single points with 24 k-points and 0.15 eV of smearing, extrapolated to none, each with a search for lower electronic states, which tries other magnetic orders in r²SCAN only. PBEsol and RPBE use r²SCAN's structures, scaled evenly to their own mean volume of the two leads."}, "checks_and_errors": {"resistance": "This method missed its lab check. On sharp joins of 27 pairs of elemental metals, the main method differed from the resistances measured in cold, mostly sputtered multilayers by a factor of 1.8 on average, with 16 too high, and several off by over threefold. A magnet counted by a quarter of the sum of its two spins' resistances. Without the 4 pairs that mix most in those samples the mean factor was 1.6. Where two pairs' measurements differ by over 75%, it ordered them rightly 83% of the time. Through a layer of h-BN it was many orders of magnitude under the one measurement, whose transferred sheet may not have been in clean contact. We found no usable measurement for a conducting liner, a residue or a compound's join. As a second code, SIESTA with TBtrans repeated 88 of our smaller junctions in PBEsol, on the same structures and by the same formula. Of those, 53 had a liner or residue, and 81 were drawn at random. It gave no result on 2 more. It hadn't finished 2 more. Our DFT code's whole resistance differed from SIESTA's by a median 1.9%, and by at most 17%.", "adhesion": "Works of adhesion missed our lab check, on 12 similar pairs, nearly all with Cu. Clean cells at 0 K differed from the measurements, most of which were made hot, by 99% of their size on average (10 too high).", "our_tests_of_these_stacks": "In 12 stacks, longer leads with refined k-points moved the resistance by under 4%, but by 9% through graphene. In eight, denser k-points moved the work by under 1%. The structure is far less sure. Nearly tied forms have differed twofold in resistance. In ten such joins a repeat of 1.6 to 2 times the area, with nearly the same amount, changed the resistance by a median 11% and by up to 33%. It changed the work by a median 11% and by up to 43%, except that the weakest join's doubled. Those changes include any misses of the searches. In 12 drawn at random, a search of twice the effort from another seed ended over 0.01 J/m² lower twice and higher twice, by up to 0.09 J/m² (about 4% of a typical work). ", "limits": "A join with foreign atoms is in the lowest form that was found with the conductors' faces free to rearrange, and not as a process would leave it. Leads of one conductor are aligned or twinned, so their clean join has no ordinary grain boundary and little or no resistance, whereas two conductors' has its own. The repeat is too small for wide islands. Semilocal functionals can make an oxide or a halide conduct too well."}, "layers_in_r²SCAN": {"lower TiAl": {"crystal": "L10", "surface_cells": 5, "principal_strains_in_the_plane_percent": [0.0, 0.0], "strain_along_the_normal_percent": 0.0}, "O": {"atoms": {"O": 2}, "atoms_per_nm2": 2.9, "range_of_their_heights_A": 2.38}, "upper TiAl": {"crystal": "L10", "surface_cells": 5, "principal_strains_in_the_plane_percent": [0.0, 0.0], "strain_along_the_normal_percent": 0.0, "least_angle_between_its_closest_rows_and_those_of_the_crystal_below_deg": 0, "orientation": "the lower lead's"}, "the_conductor's_atoms_at_the_join_beyond_two_perfect_faces": 0}, "resistance": {"by_method": {"r²SCAN": {"specific_resistance_fOhm_m2": 1.74, "conductance_per_fOhm_m2": 0.3411, "perfect_crystal's_ballistic_conductance_per_fOhm_m2": 0.838, "percent_of_channels_reflected": 59.3, "change_in_the_resistance_on_every_other_k_point_percent": 0.6}, "PBEsol": {"specific_resistance_fOhm_m2": 1.68, "conductance_per_fOhm_m2": 0.3534, "perfect_crystal's_ballistic_conductance_per_fOhm_m2": 0.87, "percent_of_channels_reflected": 59.4, "change_in_the_resistance_on_every_other_k_point_percent": -0.2}, "LAK": {"specific_resistance_fOhm_m2": 1.75, "conductance_per_fOhm_m2": 0.3384, "perfect_crystal's_ballistic_conductance_per_fOhm_m2": 0.83, "percent_of_channels_reflected": 59.2, "change_in_the_resistance_on_every_other_k_point_percent": 0.5}}, "range_across_methods_as_percent_of_their_mean": 4.1, "what_it_adds_to_a_via_of_10_by_10_nm_in_r²SCAN_ohm": 17.4, "spin": "These resistances are without spin. "}, "adhesion": {"the weakest cut": {"work_of_separation_J_m2": {"r²SCAN": 2.96, "PBEsol": 3.28, "RPBE": 2.46}, "O_atoms_on_each_half": {"lower": 2, "upper": 0}, "outer_layers_of_each_relaxed_half_ending_at_its_face": {"lower": "5 Al + 5 Ti / 6 Ti + 4 Al / 2 O", "upper": "5 Al + 5 Ti / 6 Al + 4 Ti"}, "work_functions_of_the_parted_faces_in_r²SCAN_eV": {"lower half": 4.36, "upper half": 4.24}}}, "other_low_forms": [{"r²SCAN_energy_over_the_given_form_J_m2": 0.038, "r²SCAN_specific_resistance_fOhm_m2": 1.55}, {"r²SCAN_energy_over_the_given_form_J_m2": 0.038, "r²SCAN_specific_resistance_fOhm_m2": 1.55}], "with_copper_for_comparison": {"Cu(111) | about 3 O atoms per nm² | Cu(111)": {"specific_resistance_fOhm_m2": {"r²SCAN": 0.345, "PBEsol": 0.337, "LAK": 0.352}, "work_of_separation_J_m2": {"r²SCAN": 2.54, "PBEsol": 2.65, "RPBE": 1.66}}}, "bonds_and_charges_in_r²SCAN": {"O": {"its_atoms": {"O": {"atoms": 2, "mean_hirshfeld_moment_muB": 0.02}}, "their_neighbours": {"O-Al": {"shortest_A": 1.95, "within_2.24_A": {"for_each_atom": 0.5, "mean_A": 1.95}}, "O-Ti": {"shortest_A": 2.02, "within_2.53_A": {"for_each_atom": 5.5, "mean_A": 2.08}}}, "the_leads'_atoms_within_its_range_of_heights": {"Al": {"atoms": 4, "mean_hirshfeld_moment_muB": 0.02}, "Ti": {"atoms": 6, "mean_hirshfeld_moment_muB": 0.21}}, "the_leads'_atoms_that_it_touches_beyond_that_range": {"Al": {"atoms": 1, "mean_hirshfeld_moment_muB": 0.0}, "Ti": {"atoms": 5, "mean_hirshfeld_moment_muB": 0.18}}}, "the leads' deeper relaxed planes": {"lower TiAl": {"Al": {"atoms": 9, "mean_hirshfeld_moment_muB": 0.0}, "Ti": {"atoms": 8, "mean_hirshfeld_moment_muB": -0.18}}, "upper TiAl": {"Ti": {"atoms": 10, "mean_hirshfeld_moment_muB": -0.21}, "Al": {"atoms": 10, "mean_hirshfeld_moment_muB": -0.01}}}}, "notes": ["From the bottom up, the repeat's layers of atoms around the O are 5 Al + 5 Ti / 5 Al + 5 Ti / 1 O / 6 Ti + 4 Al / 1 O / 6 Al + 4 Ti / 5 Al + 5 Ti, with 2.3, 1.1, 1.2, 1.2, 1.2 and 2.3 Å between their mean heights. The plane there that the fewest bonds between the leads' atoms cross has 95% as many as in the lower crystal, counting a bond as fading from 2.9 to 3.23 Å.", "r²SCAN found moments of up to 1.4 μB in the stack, 1.4 μB in the lower half and 1.4 μB in the upper half, counting the slab's far faces.", "RPBE found moments of up to 0.9 μB in the stack, 0.9 μB in the lower half and 0.9 μB in the upper half, counting the slab's far faces.", "PBEsol found moments of up to 0.4 μB in the upper half, counting the slab's far faces."], "structure": {"about": "The relaxed slab. Its first 20 atoms and its next 20 are perfect crystal, which the lower and the upper lead continue.", "cell_A": [[7.4861, 0.0, 0.0], [-3.0761, 9.2798, 0.0], [0.0, 0.0, 34.0]], "atoms_A": [["Al", 1.538, 3.881, 8.812], ["Al", 4.799, 7.593, 8.812], ["Al", 3.65, 2.025, 8.812], ["Al", -0.574, 5.737, 8.812], ["Al", 5.763, 0.169, 8.812], ["Ti", 4.225, 4.809, 8.812], ["Ti", 0.0, 8.521, 8.812], ["Ti", 6.337, 2.953, 8.812], ["Ti", 2.112, 6.665, 8.812], ["Ti", 0.964, 1.097, 8.812], ["Al", 2.594, 5.083, 6.5], ["Al", -1.631, 8.795, 6.5], ["Al", 4.707, 3.227, 6.5], ["Al", 0.482, 6.939, 6.5], ["Al", 6.819, 1.371, 6.5], ["Ti", 5.281, 6.011, 6.5], ["Ti", 4.132, 0.443, 6.5], ["Ti", -0.093, 4.155, 6.5], ["Ti", 3.169, 7.867, 6.5], ["Ti", 2.02, 2.299, 6.5], ["Ti", 5.402, 1.87, 25.074], ["Ti", 1.177, 5.582, 25.074], ["Ti", 0.028, 0.014, 25.074], ["Ti", 3.289, 3.726, 25.074], ["Ti", -0.936, 7.438, 25.074], ["Al", 2.715, 0.942, 25.074], ["Al", -1.51, 4.654, 25.074], ["Al", 1.751, 8.366, 25.074], ["Al", 0.603, 2.798, 25.074], ["Al", 3.864, 6.51, 25.074], ["Ti", 4.346, 0.668, 27.386], ["Ti", 0.121, 4.38, 27.386], ["Ti", 3.382, 8.091, 27.386], ["Ti", 2.233, 2.524, 27.386], ["Ti", -1.992, 6.236, 27.386], ["Al", -1.417, 9.019, 27.386], ["Al", 4.92, 3.452, 27.386], ["Al", 0.695, 7.163, 27.386], ["Al", -0.454, 1.596, 27.386], ["Al", 2.808, 5.308, 27.386], ["Al", 1.058, 5.418, 18.15], ["Al", 1.572, 3.909, 15.776], ["Al", 4.822, 7.594, 15.801], ["Al", 3.665, 2.07, 15.754], ["Al", -0.56, 5.751, 15.81], ["Ti", 0.988, 1.12, 15.667], ["Ti", 4.288, 4.82, 15.847], ["Ti", -0.011, 8.616, 15.846], ["Ti", 6.373, 2.989, 15.675], ["Ti", 2.129, 6.673, 15.926], ["Al", 6.879, 1.447, 13.41], ["Al", 2.695, 5.148, 13.488], ["Al", -1.566, 8.867, 13.418], ["Al", 4.78, 3.332, 13.438], ["Al", 0.507, 6.97, 13.422], ["Ti", 2.095, 2.393, 13.43], ["Ti", 5.385, 6.097, 13.481], ["Ti", 4.226, 0.579, 13.412], ["Ti", 0.009, 4.277, 13.463], ["Ti", 3.298, 7.956, 13.43], ["Al", 0.467, 2.675, 11.117], ["Al", 3.751, 6.378, 11.136], ["Al", 2.582, 0.807, 11.114], ["Al", 5.853, 4.531, 11.131], ["Al", 1.628, 8.233, 11.097], ["Ti", 3.155, 3.599, 11.128], ["Ti", -1.044, 7.317, 11.153], ["Ti", 5.271, 1.748, 11.104], ["Ti", 1.072, 5.475, 11.169], ["Ti", 4.319, 9.169, 11.113], ["Ti", 5.754, 0.177, 15.781], ["Ti", 4.31, 9.084, 18.159], ["Ti", 0.491, 2.676, 18.063], ["Ti", -0.997, 7.248, 18.15], ["Ti", 5.2, 1.837, 18.138], ["Al", 5.862, 4.541, 18.131], ["Al", 1.625, 8.248, 18.146], ["Al", 3.126, 3.645, 18.105], ["Al", 3.772, 6.375, 18.17], ["Al", 2.588, 0.806, 18.135], ["Ti", -0.059, 4.244, 20.36], ["Ti", 3.296, 7.967, 20.505], ["Ti", 2.128, 2.378, 20.35], ["Ti", 5.364, 6.15, 20.503], ["Ti", 4.229, 0.475, 20.448], ["Al", 4.786, 3.335, 20.45], ["Al", 0.589, 7.014, 20.454], ["Al", 6.927, 1.492, 20.427], ["Al", 2.692, 5.188, 20.486], ["Al", -1.52, 8.895, 20.434], ["Ti", 6.457, 3.074, 22.768], ["Ti", 2.235, 6.796, 22.781], ["Ti", 1.083, 1.212, 22.746], ["Ti", 4.344, 4.924, 22.774], ["Ti", 0.112, 8.628, 22.772], ["Al", 3.764, 2.141, 22.748], ["Al", -0.45, 5.842, 22.759], ["Al", 5.88, 0.302, 22.767], ["Al", 1.652, 3.996, 22.733], ["Al", 4.921, 7.713, 22.785], ["O", 6.862, 1.411, 16.946], ["O", 1.556, 8.153, 14.561]]}, "run_times": ["r²SCAN relaxation of a bulk crystal, in our DFT code (2 atoms): 12 s on 16 vCPUs (AMD EPYC).", "r²SCAN relaxation of the bulk crystals on their common plane lattice, in our DFT code (2 atoms): 27 s on 16 vCPUs (Intel Xeon).", "search for the stack's forms with the learned potentials PET-MAD-XS and PET-MAD, 4 runs (102 atoms): 776 to 1,262 s each on 16 vCPUs (AMD EPYC, Intel Xeon).", "r²SCAN relaxation of the stack, in our DFT code, 13 runs (100 to 102 atoms): 193 to 676 s each on 16 vCPUs (AMD EPYC, Intel Xeon).", "r²SCAN single point of a strained bulk crystal, in our DFT code (2 atoms): 101 s on 16 vCPUs (Intel Xeon).", "r²SCAN single point, in our DFT code, 7 runs (50 to 102 atoms): 2,196 to 13,737 s each on 16 vCPUs (AMD EPYC, Intel Xeon, Intel Xeon 6975P-C).", "r²SCAN relaxation of the stack, in our DFT code, 3 runs (102 atoms): 41 to 61 s each on one H100.", "r²SCAN single point, in our DFT code, 3 runs (102 atoms): 237 to 259 s each on one H100.", "search for the weakest cut with the learned potentials PET-MAD-XS and PET-MAD, 2 runs (102 atoms): 159 to 178 s each on 16 vCPUs (AMD EPYC).", "r²SCAN relaxation of one of the parted halves, in our DFT code, 14 runs (40 to 62 atoms): 69 to 303 s each on 16 vCPUs (AMD EPYC, Intel Xeon, Intel Xeon 6975P-C).", "PBEsol relaxation of a bulk crystal, in our DFT code (2 atoms): 32 s on 16 vCPUs (Intel Xeon).", "PBEsol single point, in our DFT code, 2 runs (50 to 52 atoms): 284 to 519 s each on 16 vCPUs (AMD EPYC, Intel Xeon 6975P-C).", "RPBE relaxation of a bulk crystal, in our DFT code (2 atoms): 23 s on 16 vCPUs (Intel Xeon).", "RPBE single point, in our DFT code, 2 runs (50 to 52 atoms): 437 to 500 s each on 16 vCPUs (AMD EPYC 9755, Intel Xeon).", "PBEsol single point, in our DFT code (102 atoms): 26 s on one H100.", "RPBE single point, in our DFT code (102 atoms): 27 s on one H100.", "r²SCAN transmission in our DFT code, 4 runs (182 atoms): 76 to 625 s each on one H100.", "PBEsol transmission in our DFT code (182 atoms): 76 s on one H100.", "LAK transmission in our DFT code (182 atoms): 92 s on one H100."]}